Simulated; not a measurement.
{"formula": "BaPtZn", "space_group": "Pnma", "property": "relaxed structure and formation energy", "method": {"name": "r²SCAN", "program": "our DFT code", "known_error": "On alloys and other crystals with few anions or none in our tests, it missed measured formation enthalpies by 0.05 eV per atom and volumes by 1.5% on average. Its competing phases and elements may have used any of our builds. Put on one zero, their energies agreed within 0.13 meV per atom in nine of ten, but about one magnetic run in fifty ended in another state."}, "notes": ["A learned potential took the relaxation's first steps, and DFT finished it. No distortion of lower symmetry was looked for, except any that an order of spins or orbitals brings, so the crystal may be unstable against one.", "The values with spin–orbit coupling rest on a further run, with no atom moved. All the others leave it out. In our tests on six compounds, our DFT code and VASP differed by 0.01 eV per atom on average in the coupling's effect on the formation energy.", "The hull is built from a list of measured and predicted phases of these elements, in the same method. Most of those were relaxed by a learned potential and then loosely by DFT, which in a few left the potential's cell as it was.", "In our tests the cohesive energies of 22 transition metals missed by 0.4 eV per atom on average, and a compound carries its elements' errors in proportion.", "The states at the Fermi level are averaged over about 0.1 eV.", "The formation energy is relative to bcc Ba, fcc Pt and hcp Zn."], "caution": "Some of these results are doubtful; see the notes after them.", "values": {"formation_energy_eV_per_atom": -0.688, "energy_above_hull_meV_per_atom": 51, "cohesive_energy_eV_per_atom": 3.75, "band_gap_eV": 0.0, "states_at_fermi_level_per_eV_per_atom": 0.32, "unenhanced_sommerfeld_coefficient_mJ_per_K2_per_mol_of_atoms": 0.77, "density_g_per_cm3": 8.63, "volume_Å3_per_atom": 25.52, "magnetic_order": "none", "formation_energy_with_spin_orbit_eV_per_atom": -0.651, "band_gap_with_spin_orbit_eV": 0.0, "states_at_fermi_level_with_spin_orbit_per_eV_per_atom": 0.33, "dimensions_of_bonding": 3, "is_polar": false, "nearest_neighbours_Å": {"Pt–Zn": 2.56, "Ba–Pt": 3.22}, "neighbours": {"Ba": "5 Pt (1 at 3.22, 2 at 3.34 and 2 at 3.40 Å), 6 Zn at 3.36 to 3.67 Å and 4 Ba (2 at 3.96 and 2 at 4.10 Å) [1 more Pt at 4.03 Å]", "Pt": "3 Zn (2 at 2.56 and 1 at 2.58 Å) and 5 Ba (1 at 3.22, 2 at 3.34 and 2 at 3.40 Å)", "Zn": "3 Pt (2 at 2.56 and 1 at 2.58 Å), 2 Zn at 3.07 Å and 6 Ba at 3.36 to 3.67 Å [1 more Pt at 3.64 Å]"}, "lowest_mixture_of_other_formulas": [{"formula": "BaPtZn2", "space_group": "Cmcm", "share_of_atoms": 0.667, "formation_energy_eV_per_atom": -0.602, "structure_is_by_analogy": true}, {"formula": "BaPt", "space_group": "P6_3/mmc", "share_of_atoms": 0.333, "formation_energy_eV_per_atom": -0.893, "structure_is_from": "the Materials Project"}], "energy_above_that_mixture_meV_per_atom": 11}, "structure": {"cell": {"a": 7.571, "b": 4.41, "c": 9.174}, "sites": [["Ba", "4c", 0.0237, 0.25, 0.1875], ["Pt", "4c", 0.2934, 0.25, 0.9162], ["Zn", "4c", 0.1309, 0.25, 0.5425]], "relaxed_in": "r²SCAN", "before_relaxation": {"source": "a guess, made by putting other elements into a known structure and scaling its cell", "space_group": "Pnma", "cell": {"a": 7.661, "b": 4.672, "c": 8.014}, "sites": [["Ba", "4c", 0.0077, 0.25, 0.1928], ["Pt", "4c", 0.2995, 0.25, 0.9024], ["Zn", "4c", 0.1651, 0.25, 0.5806]]}}, "notes_on_the_results": {"notes": ["The crystal's relaxation moved far from the starting structure.", "The crystal lies 51 meV per atom above another structure of this formula, one from OQMD in space group P6_3/mmc. That structure has a formation energy of −0.738 eV per atom and 26.0 Å³ per atom, and is listed with 6 atoms in its primitive cell. On its own mesh of k-points, that structure's gap is zero in r²SCAN.", "No lower state came from starting with parallel spins."]}, "run_times": {"relaxation_and_ground_state": ["The learned potential PET-MAD, first guess at the structure, which DFT may not use (12 atoms): 15 s on 4 vCPUs (Intel Xeon).", "Our DFT code, r²SCAN single point, 4 runs (12 atoms): from 22 s (108 k-points, light settings) to 38 s (108 k-points, spin-polarised, light settings) on 4 vCPUs (Intel Xeon), summing to 2.0 min.", "Our DFT code, r²SCAN single point (12 atoms, 320 k-points): 8 s on 16 vCPUs (Intel Xeon).", "Our DFT code, r²SCAN relaxation, 3 runs (12 atoms): from 18 s (120 k-points, 5 steps) to 38 s (320 k-points, 4 steps) on 16 vCPUs (Intel Xeon), summing to 79 s.", "Our DFT code, r²SCAN single point with band energies (12 atoms, 144 k-points, bands at 156 k-points): 19 s on 16 vCPUs (Intel Xeon).", "Our DFT code, r²SCAN single point with density of states (12 atoms, 72 k-points, 576-point k-mesh for the density of states): 22 s on 16 vCPUs (Intel Xeon).", "Our DFT code, r²SCAN+SOC single point with density of states (12 atoms, 72 k-points, 576-point k-mesh for the density of states): 66 s on 16 vCPUs (Intel Xeon).", "Together these used 61 vCPU-minutes."]}}